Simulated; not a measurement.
{"formula": "KTaCl2F4", "space_group": "P4_2/mcm", "property": "band gap", "method": {"name": "HSE06, without phonons or spin–orbit coupling, but for the values that name the coupling", "program": "dft", "known_error": "We have no test on such crystals, and in our tests on other compounds of early transition metals HSE06 was usually wider than the measured gap, mostly an edge of absorption, by 0.4 to 1.0 eV."}, "notes": ["HSE06's band edges were sought on its k-mesh, at points where the ground state's bands lie at or near their edges, and where its own levels pointed to a narrower gap. So a place that symmetry doesn't fix is usually taken from those bands, and is only rough.", "The change that spin–orbit coupling makes to the gap is from HSE06 made self-consistent with it.", "Coordinates of k are in the reciprocal axes of the conventional cell."], "values": {"band_gap_eV": 5.75, "gap_type": "indirect", "valence_top_at": "M", "conduction_bottom_at": "X", "least_direct_gap_eV": 5.8, "least_direct_gap_at": "near k = (0.33, 0.33, 0)", "band_gap_with_spin_orbit_eV": 5.66, "least_direct_gap_with_spin_orbit_eV": 5.72}, "structure": {"cell": {"a": 5.742, "c": 10.461}, "sites": [["K", "2b", 0, 0, 0.25], ["Ta", "2c", 0.5, 0.5, 0], ["Cl", "4i", 0.2083, 0.2083, 0], ["F", "8o", 0.3341, 0.3341, 0.3718]], "relaxed_in": "r²SCAN", "starting_structure": "a calculated one, made by putting other elements into a structure from the Materials Project or the Crystallography Open Database and relaxing it with the learned potential PET-OMat"}, "ground_state": {"method": "r²SCAN", "program": "dft", "energy_above_hull_meV_per_atom": 18, "band_gap_eV": 4.73, "band_gap_with_spin_orbit_eV": 4.62, "magnetic_order": "none"}, "run_times": {"this_property": ["HSE06 single point with band energies, 2 runs (16 atoms, 18 k-points): 7 s (bands at 4 k-points) and 13 s (bands at 2 k-points) on 16 vCPUs.", "HSE06+SOC single point with band energies (16 atoms, 18 k-points, bands at 2 k-points): 67 s on 32 vCPUs (Intel Xeon).", "Together these used 41 vCPU-minutes."]}}